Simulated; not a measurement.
{"title": "K dissolved in ZrSi₂", "series": ["Guests in ZrSi₂, on the Si site", "Guests in ZrSi₂, on the Zr site", "K in silicides, on a metal's site", "K in silicides, on a non-metal's site"], "method": "Plane-wave PAW DFT in our DFT code, in a neutral periodic cell of the ideal crystal, of fixed size, at 0 K, with no zero-point energy or spin–orbit coupling. The learned potential PET-MAD-S 1.6 proposed starting structures, and gives none of the values. r²SCAN relaxed them with quicker settings: a 2×2×2 k-mesh, a smearing of 0.2 eV, coarser grids, larger cores for a host's late metals, and plane waves that fade out around 390 eV. r²SCAN's energies are single points at those structures, on a 5×5×5 mesh (interpolated from a coarser one) with that cutoff at 390 eV and a search for lower electronic and magnetic states, and are extrapolated from a smearing of 0.1 eV to none. PBEsol, RPBE and optB86b-vdW gave single points on the coarse mesh, with spin only where r²SCAN has moments and with those structures stretched to each one's own lattice, and take r²SCAN's correction for the mesh.", "definitions": "A solution energy is that of putting one guest atom in the crystal, and is positive where that costs energy. The guest comes from body-centred cubic K. A removed host atom goes to a reservoir at either of two limits. Each is where the host meets that pure element (hexagonal close-packed Zr; diamond-cubic Si) or, if that comes first, where the other element's vacancies cost nothing. Each method has its own limits, which are named as in r²SCAN. These are outer bounds, which ignore antisites, the host's other compounds and any that the guest would form. A relaxation volume is by how much the defect would swell the crystal at a fixed shape (which the bulk modulus also assumes), from the cell's pressure. The strain energy is roughly what that swelling would take off the solution energy, and hasn't been taken off. A route's highest saddle includes the making of any vacancy, and so is its activation energy in equilibrium, along its easiest direction. Routes and sites that aren't listed aren't compared, and may be lower.", "known_errors": "These solution energies haven't been checked against measurements. In compounds, activation energies were on average 51% off the measured ones, and 9 of 10 were too high. That misses our mark for the values. In tests, a final mesh 1.6 times as dense moved 9 solution energies by 0.03 eV on average (0.9% of their size, and 0.06 eV at most). Cells of twice the size moved 15 solution energies by 0.05 eV on average (1.4% of their size, and 0.19 eV at most). VASP in our DFT code's place moved 9 solution energies by 0.01 eV on average (0.3% of their size, and 0.03 eV at most).", "host": {"name": "ZrSi₂", "structure": "ZrSi₂ type (C49)", "space_group": "Cmcm (63)", "r²SCAN lattice constants, Å": [3.688, 14.868, 3.666], "r²SCAN bulk modulus, GPa": 133, "supercell": "120 sites, at least 13.93 Å from their images", "formation energy, eV per atom": {"r²SCAN": -0.66, "PBEsol": -0.76, "RPBE": -0.63, "optB86b-vdW": -0.67}, "r²SCAN mean Bader charges, e": {"Zr": 1.44, "Si": -0.72}, "r²SCAN chemical potentials, in eV from the pure elements'": {"Zr-rich (where Si vacancies cost nothing)": {"Zr": -0.4, "Si": -0.79}, "Si-rich": {"Zr": -1.99, "Si": 0.0}}}, "sites": {"on the Zr site": {"solution energy, eV": {"against pure Zr": {"r²SCAN": 5.07, "PBEsol": 5.07, "RPBE": 5.16, "optB86b-vdW": 4.72}, "Zr-rich (where Si vacancies cost nothing)": {"r²SCAN": 4.66, "PBEsol": 5.07, "RPBE": 4.94, "optB86b-vdW": 4.72}, "Si-rich": {"r²SCAN": 3.08, "PBEsol": 2.79, "RPBE": 3.28, "optB86b-vdW": 2.71}}, "agreement": "r²SCAN, PBEsol, RPBE and optB86b-vdW put its value against pure Zr from 4.72 to 5.16 eV, a spread of 9% of r²SCAN's value.", "in r²SCAN": {"guest's nearest atoms' distances, Å": {"Si": [2.78, 2.78, 2.78, 2.78, 2.91, 2.92, 2.92, 2.92, 2.99, 2.99]}, "guest's Bader charge, e": 0.52, "guest's Bader volume, Å³": 13.4, "guest's moment, μB": 0.0, "relaxation volume, Å³": 12.4, "those distances in the perfect crystal, Å": {"Si": [2.72, 2.72, 2.72, 2.72, 2.82, 2.82, 2.82, 2.82, 2.98, 2.98]}, "guest's distance from the site, Å": 0.04, "largest move of a host atom, Å": 0.08, "strain energy of the fixed cell, eV": 0.03, "atoms around the guest (x y z from it, Å)": "Si 1.88 0.84 1.86; Si -1.88 0.84 1.86; Si -1.88 0.84 -1.86; Si 1.88 0.84 -1.86; Si 0.00 -2.24 1.86; Si 0.00 -2.24 -1.87; Si -1.88 -2.24 0.00; Si 1.88 -2.23 0.00; Si -1.88 2.33 0.00; Si 1.88 2.33 0.00"}}, "on the Si site": {"solution energy, eV": {"against pure Si": {"r²SCAN": 4.08, "PBEsol": 4.36, "RPBE": 4.36, "optB86b-vdW": 3.99}, "Zr-rich (where Si vacancies cost nothing)": {"r²SCAN": 3.29, "PBEsol": 3.22, "RPBE": 3.53, "optB86b-vdW": 2.99}, "Si-rich": {"r²SCAN": 4.08, "PBEsol": 4.36, "RPBE": 4.36, "optB86b-vdW": 3.99}}, "agreement": "r²SCAN, PBEsol, RPBE and optB86b-vdW put its value against pure Si from 3.99 to 4.36 eV, a spread of 9% of r²SCAN's value.", "in r²SCAN": {"guest's nearest atoms' distances, Å": {"Si": [2.83, 2.83, 2.84, 2.84, 3.4, 3.4, 3.41, 3.41, 3.64, 3.65, 3.66, 3.66], "Zr": [2.97, 2.98, 2.98, 2.98]}, "guest's Bader charge, e": 0.54, "guest's Bader volume, Å³": 14.4, "guest's moment, μB": 0.0, "relaxation volume, Å³": 17.2, "those distances in the perfect crystal, Å": {"Si": [2.6, 2.6, 2.6, 2.6], "Zr": [2.82, 2.82, 2.82, 2.82]}, "guest's distance from the site, Å": 0.01, "largest move of a host atom, Å": 0.24, "strain energy of the fixed cell, eV": 0.06, "atoms around the guest (x y z from it, Å)": "Si 2.02 0.00 1.98; Si -2.02 0.00 1.98; Si 2.02 0.00 -2.00; Si -2.02 -0.01 -2.00; Zr 0.00 -2.23 1.96; Zr 1.98 2.22 -0.01; Zr 0.00 -2.23 -1.98; Zr -1.99 2.22 -0.01; Si 1.77 -2.90 -0.01; Si -1.78 -2.90 -0.01; Si 0.00 2.90 1.79; Si 0.00 2.89 -1.81", "each Wyckoff site's energy over the lowest, with the quicker settings, eV": [["4c", 0.64], ["4c", 0.0]]}}}, "compared": {"Zr-rich (where Si vacancies cost nothing)": {"lowest of these sites": {"r²SCAN": "Si site", "PBEsol": "Si site", "RPBE": "Si site", "optB86b-vdW": "Si site"}, "each route's highest saddle over the guest on its lowest site, or in a pair with a vacancy where that lies lower, eV": {"by Si vacancies": {"r²SCAN": 1.84, "PBEsol": 1.82, "RPBE": 1.73, "optB86b-vdW": 1.74}}, "such a pair's depth under the lowest site, with its vacancy paid for and with no clusters, eV": {"on Si sites": {"r²SCAN": 0.97, "PBEsol": 1.01, "RPBE": 0.98, "optB86b-vdW": 1.0}}}, "Si-rich": {"lowest of these sites": {"r²SCAN": "Zr site", "PBEsol": "Zr site", "RPBE": "Zr site", "optB86b-vdW": "Zr site"}, "each route's highest saddle over the guest on its lowest site, eV": {"by Si vacancies": {"r²SCAN": 2.67, "PBEsol": 3.52, "RPBE": 2.66, "optB86b-vdW": 3.03}}}}, "run_times": ["r²SCAN relaxation of the perfect supercell, in our DFT code (120 atoms): 83 s on 16 vCPUs (AMD EPYC).", "r²SCAN single points at the full cutoff, on the fine mesh with a search for lower electronic states, and on the coarse mesh, in our DFT code, 3 runs (120 atoms): 28 to 34 s each on one H100.", "single points in PBEsol, RPBE, optB86b-vdW, in our DFT code, 3 runs (120 atoms): 9 to 13 s each on one H100.", "relaxations of a reference crystal or molecule in each functional, in our DFT code, 8 runs (2 to 8 atoms): 5 to 55 s each on 8 vCPUs (AMD EPYC).", "a search for single sites' forms with the learned potential PET-MAD-S 1.6, which only proposes structures, 2 runs (120 atoms): 93 to 185 s each on 4 vCPUs (AMD EPYC).", "r²SCAN relaxations of one site, in our DFT code, 2 runs (120 atoms): 83 to 145 s each on 8 vCPUs (AMD EPYC 9755)."]}